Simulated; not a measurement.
{"property": "core-level binding energies and their shifts (XPS)", "surface": "hydroxylated α-Al₂O₃(0001), with 5.1 terminal OH and 5.1 bridging OH per nm²", "species": "What this step leaves on the surface.", "step": "First ligand exchange, on hydroxylated α-Al₂O₃(0001), with 5.1 terminal OH and 5.1 bridging OH per nm²: SiH(NMe₂)₃ binds at O–H and loses NMe₂ as HNMe₂", "equation": "O–H* + SiH(NMe₂)₃ → O–SiH(NMe₂)₂* + HNMe₂", "notation": "A star marks what is bound to the surface. NMe₂ is dimethylamido.", "molecules": ["SiH(NMe₂)₃, tris(dimethylamino)silane (3DMAS)", "HNMe₂, dimethylamine"], "structure_from": "r²SCAN+rVV10 in our DFT code relaxed it, after a search with a learned potential. In that functional the step's energy is -1.28 eV, where a negative one is downhill. That doesn't show that the step occurs, and the product may have lower forms.", "series": ["Core levels after a step on several surfaces: SiH(NMe₂)₃ binds at X–H and loses NMe₂ as HNMe₂, changing the surface", "Core levels after a step on hydroxylated α-Al₂O₃(0001), with 5.1 terminal OH and 5.1 bridging OH per nm²: a precursor of Si binds at O–H and loses NMe₂ as HNMe₂, changing the rest of the precursor"], "slab": "The slab was cut from the bulk crystal, with 4 Al–O₃–Al layers, of which the lowest is held. Water was split on it, at places that were sought with the learned potential PET-MAD and ranked in r²SCAN+rVV10. Its back has the same ending, which is held too. Here its cell has 98 O, 56 Al, 40 H, Si, 4 C and 2 N in all, on 1.37 nm², which makes 0.73 of the added species per nm².", "definition": "A binding energy is the energy that takes one electron out of that atom's core shell, with the other electrons relaxed and the nuclei held, as in the main line of an X-ray photoelectron spectrum (XPS). It counts from the clean face's vacuum level, with the substrate's own lines held where they are on the clean face, as spectra are aligned in practice. A measured spectrum counts from the sample's Fermi level, and so lies several eV lower, so it's the distances between the lines here, the substrate's included, that compare with one. A shift is this line less the other, so that a positive one is a higher binding energy. Its initial-state part is the change in the depth of the shell's Kohn–Sham level without a hole, and its final-state part is the rest, which is negative where the hole is better screened. Satellites, multiplets and vibrations are left out.", "method": "Plane-wave PAW DFT in VASP 6.6.1, in r²SCAN, HSE06 and PBEsol, all on that one structure, with a cutoff of 450 eV, real-space projectors, Gaussian smearing of 0.05 eV, the Γ point, and the Coulomb kernel cut off across the vacuum. The PAW files are O, Al_GW, H, Si_GW, C and N_GW. Each energy is the difference of two self-consistent total energies, with and without the hole (ΔSCF). The hole is spherical and has no spin, and the rest of the core is frozen. The runs have no spin. The electron leaves the slab. Our own classical correction turns the thin slab, with a hole in every cell, into a thick solid with one hole. It treats the hole as a charge in a layered dielectric (after Komsa and Pasquarello, Phys. Rev. Lett. 110, 095505, 2013), whose permittivity is the slab's own answer to a field in r²SCAN. With a hole the bands' fillings are held, with few or no empty bands, so VASP's warnings of too few bands and of their order are expected. The energy is minimised until a step gains under 3 meV, or for at most 16 steps (twice, if those still gain over 30), in PBEsol from the ground state's orbitals, and then in each other functional from the last one's. That aims at the state which grows out of the ground state, though where the hole pulls an empty level down, electrons can drift into it. Charges are Bader's, from critic2, and count the hole's own. They're only a rough guide to a shift, since a hole makes its atom's basin swell, and the border between two atoms of one element moves easily. So a species' gain of Bader electrons overstates what the hole draws from the slab, most of all where its atom is bonded to the surface. A bond here is a distance within about 0.4 Å of the sum of two covalent radii. For H that is 0.3 Å, so a line's fragment may be named without an H that bridges to the surface.", "scale": "The calculation gives only differences, so each functional is made to match one measured line of each element, which no shift depends on: Si 2p3/2 at 107.1 eV in SiH4 gas (our estimate from the 107.3 eV that Ozaki et al., 2016 give for Si 2p, which we take for the doublet's centre); N 1s at 405.52 eV in NH3 gas (as given by Jana and Herbert, 2023); C 1s at 290.84 eV in CH4 gas (as given by Wang and Chong, 2025); O 1s at 539.9 eV in H2O gas (as given by Ozaki et al., 2016); Al 2p3/2 at 72.7 eV from the Fermi level in aluminium (as given by Preobrajenski et al., 2021), with HSE06 made to match r²SCAN on AlCl3 gas instead. ", "known_errors": "Our lab check was on OH, water and small molecules on oxides, half of them on TiO₂. r²SCAN missed 14 measured shifts between two lines of one element in one sample by 0.30 eV on average, or 11% of their mean size (HSE06 by 0.31 eV and PBEsol by 0.29 eV), and by 1.1 at most, and had the right sign in 14 of the 14 of 0.2 eV or more. It missed 4 distances between lines of unlike elements by 0.34 eV on average, or 0.16% (HSE06 by 0.26 eV and PBEsol by 0.53 eV), and by 0.5 at most. That met our own marks. It had no case like this one, with such a species on this sort of substrate, so these values' errors may be larger. The scale of Al is set in a metallic crystal, and carries over to other materials less well. On such scales r²SCAN's binding energies of gases were off from measurements by -0.1 to +0.1 eV for Sn, -1.2 to -0.3 eV for Ti, -1.1 to -0.3 eV for Cr, +0.3 to +0.4 eV for Fe and +0.2 to +0.9 eV for Co (at most 0.3%), and no other element was tested. A distance between such a line and another element's has that error too, and shifts between like compounds should be surer. On the molecules by which we chose the PAW files, r²SCAN's shifts differed on average from those of all-electron PySCF, whose whole core relaxes, by 0.18 eV for Si (7%; 6 molecules; 0.11 eV in the final-state part alone), 0.04 eV for N (1%; 8 molecules; 0.02 eV in the final-state part alone), 0.05 eV for C (1%; 10 molecules; 0.03 eV in the final-state part alone), 0.03 eV for O (2%; 8 molecules; 0.05 eV in the final-state part alone) and 0.15 eV for Al (6%; 6 molecules; 0.09 eV in the final-state part alone). In tests on a few insulators and semiconductors, a line moved by 0.03 eV on average and 0.16 at most with the holes twice as far apart, at the same coverage (21 holes, in PBEsol); by 0.03 eV on average and 0.10 at most with a thicker slab (9 holes, in PBEsol); by 0.01 eV on average and 0.08 at most with a finer k-mesh (15 holes, in PBEsol); by 0.03 eV on average and 0.13 at most with a cutoff of 600 eV and exact projectors (9 holes, in r²SCAN). Between our thin slabs of one compound, the distance of the substrate's own lines from each other varies by up to about 0.4 eV (0.7 in SrTiO₃). No shift of a surface species from a free molecule was checked against measurements, and such a one also has the error of the face's vacuum level. The lines are for this coverage, and include the field of the species in the other cells. In three PBEsol tests outside metals, a quarter of the coverage moved a line by 0.14 to 0.37 eV, or 14 to 27% of the species' change to the vacuum level. A line also depends on its structure: bonds 0.02 Å shorter moved one molecule's Hf 4f by 0.22 eV.", "substrate": {"about": "Its own lines are of a hole on one atom near the clean slab's middle, which is only 6 Å under its outermost atoms, moved by their initial-state shifts to the mean of that element's atoms there.", "binding_energy_eV": {"Al 2p3/2": {"r²SCAN": 79.81, "HSE06": 79.76, "PBEsol": 79.46}, "O 1s": {"r²SCAN": 536.52, "HSE06": 536.49, "PBEsol": 536.51}}, "electronic_permittivity_in_the_slab's_middle_in_r²SCAN": 3.1, "change_of_the_vacuum_level_from_the_clean_face's_in_r²SCAN_eV": -0.5}, "lines": [{"line": "Si 2p3/2", "atom": "Si1", "which_is": "Si in C4H13N2Si, bonded to H and 2 N, and to O of the surface", "atoms_like_it_with_itself": 1, "bond_lengths_ang": {"H": [1.49], "N": [1.7, 1.78], "surface O": [1.6]}, "height_over_the_clean_face's_outermost_heavy_atom_ang": 1.0, "binding_energy_eV": {"r²SCAN": 106.57, "HSE06": 106.63, "PBEsol": 106.42}, "shifts": [{"from": "free SiH(NMe2)3's Si bonded to H and 3 N", "eV": {"r²SCAN": 0.41, "HSE06": 0.42, "PBEsol": 0.33}, "initial-state_part_in_r²SCAN_eV": 1.07, "final-state_part_in_r²SCAN_eV": -0.66}], "in_r²SCAN": {"bader_charge_without_and_with_the_hole_e": [3.01, 2.84], "species'_gain_of_bader_electrons_with_the_hole": 0.25, "correction_for_the_hole's_images_already_included_eV": 2.82}}, {"line": "N 1s", "atom": "N2", "which_is": "N in C4H13N2Si, bonded to 2 C and Si", "atoms_like_it_with_itself": 1, "bond_lengths_ang": {"C": [1.45, 1.45], "Si": [1.7]}, "height_over_the_clean_face's_outermost_heavy_atom_ang": 2.6, "binding_energy_eV": {"r²SCAN": 403.89, "HSE06": 403.93, "PBEsol": 403.99}, "shifts": [{"from": "free SiH(NMe2)3's N bonded to 2 C and Si", "eV": {"r²SCAN": 0.14, "HSE06": 0.15, "PBEsol": 0.08}, "initial-state_part_in_r²SCAN_eV": 0.76, "final-state_part_in_r²SCAN_eV": -0.62}], "in_r²SCAN": {"bader_charge_without_and_with_the_hole_e": [-1.58, -1.33], "species'_gain_of_bader_electrons_with_the_hole": 0.1, "correction_for_the_hole's_images_already_included_eV": 2.98}}, {"line": "N 1s", "atom": "N3", "which_is": "N in C4H13N2Si, bonded to 2 C and Si", "atoms_like_it_with_itself": 1, "bond_lengths_ang": {"C": [1.48, 1.48], "Si": [1.78]}, "hydrogen_bonds": ["accepted from O, 1.79 Å from the H"], "height_over_the_clean_face's_outermost_heavy_atom_ang": 0.6, "binding_energy_eV": {"r²SCAN": 403.97, "HSE06": 404.02, "PBEsol": 404.04}, "shifts": [{"from": "free SiH(NMe2)3's N bonded to 2 C and Si", "eV": {"r²SCAN": 0.22, "HSE06": 0.23, "PBEsol": 0.13}, "initial-state_part_in_r²SCAN_eV": 1.23, "final-state_part_in_r²SCAN_eV": -1.01}], "in_r²SCAN": {"bader_charge_without_and_with_the_hole_e": [-1.49, -1.32], "species'_gain_of_bader_electrons_with_the_hole": 0.16, "correction_for_the_hole's_images_already_included_eV": 2.77}}, {"line": "C 1s", "atom": "C4", "which_is": "C in C4H13N2Si, bonded to 3 H and N", "atoms_like_it_with_itself": 4, "bond_lengths_ang": {"H": [1.09, 1.09, 1.1], "N": [1.48]}, "height_over_the_clean_face's_outermost_heavy_atom_ang": 1.3, "binding_energy_eV": {"r²SCAN": 290.7, "HSE06": 290.74, "PBEsol": 290.6}, "shifts": [{"from": "free SiH(NMe2)3's C bonded to 3 H and N", "eV": {"r²SCAN": -0.43, "HSE06": -0.4, "PBEsol": -0.52}, "initial-state_part_in_r²SCAN_eV": 0.51, "final-state_part_in_r²SCAN_eV": -0.94}], "in_r²SCAN": {"bader_charge_without_and_with_the_hole_e": [0.24, -0.82], "species'_gain_of_bader_electrons_with_the_hole": 0.13, "range_of_the_like_atoms'_initial-state_shifts_from_this_one_eV": [-0.01, 0.22], "correction_for_the_hole's_images_already_included_eV": 2.81}}, {"line": "O 1s", "atom": "O5", "which_is": "surface O bonded to Al, and to Si of the species", "atoms_like_it_with_itself": 1, "bond_lengths_ang": {"Al": [1.71], "species Si": [1.6]}, "height_over_the_clean_face's_outermost_heavy_atom_ang": -0.1, "binding_energy_eV": {"r²SCAN": 536.54, "HSE06": 536.5, "PBEsol": 536.54}, "shifts": [{"from": "the substrate's own line", "eV": {"r²SCAN": 0.02, "HSE06": 0.01, "PBEsol": 0.03}, "initial-state_part_in_r²SCAN_eV": -0.33, "final-state_part_in_r²SCAN_eV": 0.35}], "in_r²SCAN": {"bader_charge_without_and_with_the_hole_e": [-1.62, -0.89], "correction_for_the_hole's_images_already_included_eV": 2.7}}], "agreement_of_the_functionals": {"shifts_whose_sign_they_agree_on": 3, "shifts_whose_sign_they_disagree_on": 0, "other_shifts_within_0.1_eV_of_zero_in_one_or_more": 2, "their_mean_span": "0.08 eV, or 32% of the shifts' mean size"}, "clean_face's_top_atoms'_binding_energies_in_r²SCAN_eV": ["O bonded to H and Al, 0.0 Å deep: 537.04", "O bonded to H and 3 Al, 2.2 Å deep: 539.09", "O bonded to 3 Al, 2.4 Å deep: 536.26"], "structure": {"about": "In Å, with z along the outward normal. The atoms with lines are numbered, and the rest of the species and the slab's nearest atoms follow.", "cell_ang": [[12.576, 0.0, 0.0], [-6.288, 10.891, 0.0], [0.0, 0.0, 27.0]], "atoms": ["Si1 0.00 0.00 0.00", "N2 -0.06 -0.64 1.57", "N3 1.56 0.73 -0.45", "C4 1.75 2.00 0.28", "O5 -0.25 -1.17 -1.07", "H -0.97 1.13 -0.05", "C 0.39 -1.98 1.88", "C -0.43 0.14 2.74", "H 0.64 -2.52 0.97", "H -0.39 -2.54 2.40", "H 1.28 -1.96 2.53", "H -1.21 -0.37 3.32", "H -0.82 1.11 2.44", "H 0.42 0.31 3.41", "C 2.66 -0.20 -0.14", "H 3.60 0.16 -0.55", "H 2.47 -1.18 -0.58", "H 2.79 -0.33 0.94", "H 1.62 1.86 1.37", "H 2.75 2.40 0.10", "H 1.03 2.75 -0.06", "Al 0.04 -1.08 -2.76", "H 1.88 0.85 -2.21", "H -0.98 3.06 -0.41", "O 4.40 2.69 -1.23", "H -1.81 -2.30 -2.49", "H 5.05 2.16 -0.77", "O -1.04 3.79 -1.02", "O 4.51 -2.58 -1.01", "O -1.31 -2.20 -3.31", "O 2.36 0.95 -3.11", "O -0.28 0.50 -3.43", "Al 3.75 2.10 -2.74", "O 1.53 -1.71 -3.38", "O 4.24 -1.08 -3.43", "H 4.93 -3.25 -0.46", "H 2.65 -3.88 -2.47", "H -2.79 2.41 -2.51", "Al 4.56 -2.64 -2.71", "O 0.60 2.97 -3.40", "Al -0.86 3.62 -2.71", "H 6.22 -0.73 -2.51", "H 8.42 0.00 -0.42", "O 5.13 1.36 -3.47"]}, "run_times": ["the ground state of a slab in VASP, in PBEsol and then r²SCAN and then HSE06, with its answer to a field (201 atoms): 3,770 s on 16 vCPUs (Intel Xeon).", "a core hole of a slab in VASP, in PBEsol and then r²SCAN and then HSE06, 5 runs (201 atoms): 1,383 to 2,240 s each on 16 vCPUs (AMD EPYC, Intel Xeon)."]}